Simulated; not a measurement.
{"formula": "Zn6Ga", "space_group": "R-3", "property": "electric field gradients and quadrupole couplings", "method": {"name": "r²SCAN", "program": "dft", "known_error": "In our tests on 74 crystals, 83 quadrupole couplings of various elements lay typically 10% from the measured ones, and within 25% four times in five, though small ones can be far off."}, "notes": ["The gradients are for atoms at rest. Vzz is the tensor's principal value of largest size. A coupling is the size of eQVzz/h, for the isotope's tabulated quadrupole moment Q (Stone, IAEA, INDC(NDS)-0833, 2021)."], "caution": "Some of these results are doubtful; see the notes after them.", "values": {"sites": {"Zn": {"Vzz_1e21_V_per_m2": 6.51, "asymmetry": 0.67, "isotope": "67Zn", "quadrupole_coupling_size_MHz": 19.2, "highest_NQR_line_MHz": 5.37}, "Ga": {"Vzz_1e21_V_per_m2": 3.51, "asymmetry": 0.0, "Vzz_axis": "along c (towards a neighbouring Ga)", "isotope": "69Ga", "quadrupole_coupling_size_MHz": 14.5, "highest_NQR_line_MHz": 7.26}}}, "structure": {"cell": {"a": 11.11, "c": 3.104}, "sites": [["Zn", "18f", 0.0446, 0.2402, 0.4168], ["Ga", "3a", 0, 0, 0]], "relaxed_in": "r²SCAN", "starting_structure": "a calculated one from the Alexandria database"}, "ground_state": {"method": "r²SCAN", "program": "dft", "energy_above_hull_meV_per_atom": 99, "magnetic_order": "none"}, "notes_on_the_results": {"notes": ["By Löwdin's projections, Ga's p orbital along the axis of Vzz holds 0.81 electrons, and the two across it 1.12 each on average. These counts move charge from anions to cations, so they compare only between sites with like neighbours, and to about 0.03 electron. In our tests such counts followed large changes of a gradient, but not always those of about 10%.", "At Zn, a coarser mesh of k-points may change the gradient by up to a quarter, or by 0.04 × 10²¹ V/m² where it is small."]}, "run_times": {"this_property": ["r²SCAN single point with electric field gradients, 2 runs (7 atoms): 21 s (1,728 k-points) and 22 s (4,096 k-points) on 16 vCPUs.", "r²SCAN single point (7 atoms, 875 k-points): 29 s on 4 vCPUs (AMD EPYC).", "Together these used 13 vCPU-minutes."]}}